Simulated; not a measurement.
{"formula": "Bi", "space_group": "Cmce", "property": "relaxed structure and formation energy", "method": {"name": "r²SCAN+rVV10", "program": "our DFT code", "known_error": "On elements in our tests, it missed measured volumes by 1.5% on average. Its competing phases and elements may have used one too. Put on one zero, their energies agreed within 0.13 meV per atom in nine of ten, but about one magnetic run in fifty ended in another state."}, "notes": ["DFT took every step of the relaxation. No distortion of lower symmetry was looked for, except any that an order of spins or orbitals brings, so the crystal may be unstable against one.", "The hull is built from a list of measured and predicted phases of these elements, in the same method. Most of those were relaxed by a learned potential and then loosely by DFT, which in a few left the potential's cell as it was.", "Without spin–orbit coupling, which lowers free atoms of Tl, Pb, Bi and Po, the cohesive energy is too high.", "The states at the Fermi level are averaged over about 0.1 eV.", "A label such as Bi1 counts that element's sites, in the structure's order.", "The formation energy is relative to rhombohedral Bi."], "caution": "Some of these results are doubtful; see the notes after them.", "values": {"formation_energy_eV_per_atom": 0.122, "energy_above_hull_meV_per_atom": 123, "cohesive_energy_eV_per_atom": 2.42, "band_gap_eV": 0.0, "states_at_fermi_level_per_eV_per_atom": 0.45, "unenhanced_sommerfeld_coefficient_mJ_per_K2_per_mol_of_atoms": 1.07, "density_g_per_cm3": 10.95, "volume_Å3_per_atom": 31.69, "magnetic_order": "none", "formation_energy_with_spin_orbit_eV_per_atom": 0.141, "band_gap_with_spin_orbit_eV": 0.0, "states_at_fermi_level_with_spin_orbit_per_eV_per_atom": 0.51, "dimensions_of_bonding": 3, "is_polar": false, "nearest_neighbours_Å": {"Bi–Bi": 3.24}, "neighbours": {"Bi1": "8 Bi at 3.28 to 3.52 Å", "Bi2": "9 Bi at 3.24 to 3.54 Å"}, "lower_form_from_a_second_start": {"space_group": "Fmmm", "cell": {"a": 6.474, "b": 6.97, "c": 11.73}, "sites": [["Bi", "8h", 0, 0.2328, 0], ["Bi", "8i", 0, 0, 0.2778]]}}, "measured": ["Measured on Bi (R-3m): Sommerfeld coefficient 0.008 mJ/(K²·mol of atoms).", "Measured on Bi (phase not stated): band gap 0.8 eV (monolayer, planar honeycomb bonded to SiC(0001), topologically nontrivial gap).", "Measured on Bi (trigonal, R-3m): cohesive energy 2.17 eV per atom.", "Measured on Bi (R-3m): cohesive energy 208 kJ/mol (enthalpy of atomization).", "Measured on Bi (R-3m): density 9747 kg/m³, or 9.747 g/cm³.", "Measured on Bi (A7, R-3m): density 9.8 g/cm³ (293 K).", "Measured on Bi (rhombohedral, R-3m): density 9.8 g/cm³ (298 K).", "Measured on Bi (R-3m): volume 35.38 Å³/atom (diffraction)."], "structure": {"cell": {"a": 11.598, "b": 6.644, "c": 6.58}, "sites": [["Bi", "8d", 0.1999, 0, 0], ["Bi", "8f", 0, 0.1873, 0.3422]], "relaxed_in": "r²SCAN+rVV10", "before_relaxation": {"source": "a calculated one from the Materials Project", "space_group": "Cmce", "cell": {"a": 11.08, "b": 6.808, "c": 6.904}, "sites": [["Bi", "8d", 0.204, 0, 0], ["Bi", "8f", 0, 0.1669, 0.333]]}}, "notes_on_the_results": {"notes": ["The values with spin–orbit coupling rest on a further run, with no atom moved. All the others leave it out. In our tests on six compounds, our DFT code and VASP differed by 0.01 eV per atom on average in the coupling's effect on the formation energy. The coupling's change in the states at the Fermi level is only rough, above all near a band's edge, since its tetrahedra aren't corrected for the bands' curvature.", "Started from a learned potential's guess instead, DFT relaxes the crystal into another form, with space group Fmmm and 33.08 Å³ per atom, which is 44 meV per atom lower.", "Neighbours in that form: Bi1 has 8 Bi (5 at 3.20 to 3.25 and 3 at 3.64 to 3.72 Å) [hexagonal bipyramid]. Bi2 has 8 Bi at 3.20 to 3.64 Å [hexagonal bipyramid].", "The other values and the later notes are of the crystal, and not of that form.", "The crystal lies 123 meV per atom above another structure of this formula, a measured one (COD 9009658) in space group R-3m. That structure has a formation energy of 0.000 eV per atom and 35.3 Å³ per atom, and is listed with 2 atoms in its primitive cell. On its own mesh of k-points, that structure's gap is zero in r²SCAN+rVV10.", "No moments survive from a start with parallel spins."]}, "run_times": {"relaxation_and_ground_state": ["The learned potential PET-MAD, first guess at the structure, which DFT may not use (8 atoms): 11 s on 4 vCPUs (Intel Xeon).", "Our DFT code, r²SCAN+rVV10 single point, 2 runs (8 atoms, 36 k-points, spin-polarised): 11 to 12 s each on 4 vCPUs (AMD EPYC).", "Our DFT code, r²SCAN+rVV10 relaxation, 4 runs (8 atoms): from 11 s (360 k-points, 7 steps) to 28 s (384 k-points, 12 steps) on 16 vCPUs (AMD EPYC), summing to 70 s.", "Our DFT code, r²SCAN+rVV10 relaxation, 2 runs (8 atoms): 9 s (60 k-points, 5 steps) and 13 s (72 k-points, 6 steps) on 4 vCPUs (AMD EPYC).", "Our DFT code, r²SCAN+rVV10 single point with band energies (8 atoms, 180 k-points, bands at 166 k-points): 8 s on 16 vCPUs (AMD EPYC).", "Our DFT code, r²SCAN+rVV10 single point with density of states (8 atoms, 90 k-points, 720-point k-mesh for the density of states): 6 s on 16 vCPUs (AMD EPYC).", "Our DFT code, r²SCAN+rVV10+SOC single point with density of states (8 atoms, 90 k-points, 720-point k-mesh for the density of states): 23 s on 16 vCPUs (AMD EPYC).", "Together these used 32 vCPU-minutes."]}}